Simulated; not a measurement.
{"formula": "KTiCl4", "space_group": "C2/c", "property": "effective masses", "method": {"name": "r²SCAN+U+rVV10 without spin–orbit coupling or phonons, as the bare bands' conductivity masses, averaged over each edge's carriers at 300 K", "program": "The DFT code and BoltzTraP2 26.3.1"}, "notes": ["A carrier's mass is the harmonic mean over directions.", "The distance to the next band is the least at one k-point, among the states within 0.1 eV of the edge.", "A density-of-states mass is that of one band with both spins which would hold as many carriers.", "The moments are held in their order, which a real crystal may have lost at 300 K. Another order, even of nearly the same energy, can halve or double a heavy mass.", "These masses can depend strongly on the U, and with the same U two codes differed by a quarter in one of our tests. Real carriers in such a crystal may hop as small polarons, which are left out.", "Coordinates of k are in the reciprocal axes of the conventional cell.", "The remaining notes are on the crystal's structure and ground state.", "In our tests on five chlorides and bromides, the gap in r²SCAN with a U was up to 1.5 eV too narrow.", "r²SCAN+U+rVV10 can choose the wrong magnetic order, or give one to a crystal that really has none.", "A U can give moments to a compound with one d electron that really has none, as it does the metal SrVO₃, and VO₂, whose ions really pair."], "caution": "Some of these results are doubtful; see the notes after them.", "values": {"electron_mass_mₑ": 5.5, "electron_masses_by_direction_mₑ": {"at 2° from c": 2.6, "along b": 9.1, "at 2° from the normal to the bc plane": 20}, "electron_density_of_states_mass_mₑ": 3.5, "effective_density_of_conduction_states_at_300_K_per_cm3": 1.6e+20, "conduction_bottom_at": "Γ", "distance_to_the_next_conduction_band_of_its_spin_eV": 0.01, "distance_to_the_conduction_bottom_of_the_other_spin_eV": 0.65, "hole_mass_mₑ": 4.7, "hole_masses_by_direction_mₑ": {"along c": 2.0, "along b": 11, "normal to the bc plane": 16}, "hole_density_of_states_mass_mₑ": 2.9, "effective_density_of_valence_states_at_300_K_per_cm3": 1.3e+20, "valence_top_at": "zone-boundary point k = (0, 1, 0)", "distance_to_the_next_valence_band_of_its_spin_eV": 0.0, "distance_to_the_valence_top_of_the_other_spin_eV": 1.73}, "structure": {"cell": {"a": 9.472, "b": 13.666, "c": 6.376, "beta": 112.29}, "sites": [["K", "4e", 0, 0.2278, 0.25], ["Ti", "4e", 0, 0.5689, 0.25], ["Cl", "8f", 0.1512, 0.4364, 0.1663], ["Cl", "8f", 0.1741, 0.3151, 0.7164]], "relaxed_in": "r²SCAN+U+rVV10 (U = 1.4 eV on Ti)", "starting_structure": "a calculated one from the Alexandria database"}, "ground_state": {"method": "r²SCAN+U+rVV10", "program": "dft", "energy_above_hull_meV_per_atom": 44, "magnetic_order": "ferromagnetic", "kind_of_order_is_decided_in_this_method": false}, "notes_on_the_results": {"notes": ["The remaining notes are on the crystal's structure and ground state.", "The magnetic order is undecided, since the lowest states are too close to rank with confidence.", "The gap depends on the order: in r²SCAN+U+rVV10 and on the same k-points, another state, with opposed spins and no net moment, has a gap that is 0.05 eV wider."], "on_the_method": {"known_error": "We have no test on magnets or on bands as narrow as its electrons' and holes', whose masses depend strongly on the functional and the U, and whose real carriers often hop as small polarons."}}, "run_times": {"this_property": ["r²SCAN+U+rVV10 single point with band energies, 4 runs (12 atoms, 128 k-points, spin-polarised): from 10 s (bands at 54 k-points) to 34 s (bands at 234 k-points) on 16 vCPUs, summing to 89 s.", "BoltzTraP2, band interpolation and Boltzmann transport (12 atoms, 6 bands, 252 irreducible k-points): 5 s on 4 vCPUs (AMD EPYC).", "Together these used 24 vCPU-minutes."]}}